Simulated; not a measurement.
{"series": "A molecule breaks one of a surface atom's bonds (the etchant: H₂O; the proton's relay: none; the atom's end groups: Cl₂; the atom's bonds to the solid: 2; the earlier steps: 1 × Cl₂; the kind of bond: one to the solid)", "what_changes": "the surface and its site", "about": "These values are gathered from the members' own records, and the series may have further members that aren't given here. A pair of members is compared in the methods that have both. The methods disagree on it if two put it in opposite orders, each by more than any stated margin, and it's otherwise too close to tell if one is within that margin. Signs are counted likewise. A percentage is null where the mean size is within the margin. Agreement between methods doesn't show that they're right.", "quantities": [{"quantity": "the adsorption energy, in eV", "methods_and_checks": ["Plane-wave PAW DFT on slabs in VASP 6.6.1, with no zero-point terms. A learned potential proposed the structures, r²SCAN+rVV10 converged them, and any other method is a single point on those. Where 17 saddles from the same search were set against experiments, mostly for small molecules on silicon and metals, r²SCAN+rVV10's energy from the gas was off by 0.38 eV on average (70% of their mean size), and too low in 16. Against seven measured activation energies of eliminations from silanes, halodisilanes and germanes in the gas, r²SCAN+rVV10 with zero-point terms was off by 0.18 eV on average (8%), and missed our mark on the changes between like reactions (0.28 eV off, or about 100% of their mean size). On those molecules ωB97M-V (7%) and CCSD(T) (5%) met our marks. The highest step of one atom's removal didn't predict the measured activation energies of eight whole etches of Si and SiO₂, and missed our mark. Three of those, all by halogens or their atoms, had a stage for which no path to a stable product was found, and the other five were off by 0.8 eV on average (about 80%). These checks, and any counts of repeated searches, are from calculations in our DFT code, another code. The quickest 26 of 28 steps that were searched afresh in both codes had the same sort of outcome, though in one a search found only a part of the path. Their r²SCAN+rVV10 barriers and other energies differed by a mean 0.018 eV (under 2%), and by at most 0.05 eV but for two reaction energies (0.13 and 0.28 eV), whose searches probably found different products. The other 2 weren't compared. RPBE has no dispersion term, so can put a state that dispersion binds, as it does a large adsorbed molecule, far too high. The methods' agreement is therefore also counted without it. A value “on a cluster” is a hybrid's on the slab, corrected to the named method on a cluster that is cut from it, and so isn't independent of that hybrid's."], "members": [{"member": "Ge(100)-(2×1), with one Cl on each dimer atom; site 1; (*Ge)₂GeCl₂; bond to *Ge (a back bond)", "note": "Its own record lists a doubt. Its path starts with one bond already parted, for which no saddle was located. Its layer is crowded, and the value includes that strain or its relief.", "r²SCAN+rVV10": -0.46, "HSE06-D3(BJ)": -0.36, "rev-vdW-DF2": -0.42, "RPBE": 0.25, "ωB97M-V on a cluster": -0.39}, {"member": "Si(100)-(2×1), with one Cl on each dimer atom; site 1; (*Si)₂SiCl₂; bond to *Si (a back bond)", "note": "Its own record lists a doubt. Its layer is crowded, and the value includes that strain or its relief.", "r²SCAN+rVV10": -0.32, "CCSD(T) on a cluster": -0.08, "HSE06-D3(BJ)": -0.17, "rev-vdW-DF2": -0.27, "RPBE": 0.42, "ωB97M-V on a cluster": -0.2}], "agreement": {"margin": 0.03, "all methods but RPBE and ωB97M-V on a cluster and CCSD(T) on a cluster": {"on_each_member's_sign": {"agree": 2, "disagree": 0}, "on_each_pair's_order": {"agree": 1, "disagree": 0}}, "all methods": {"on_each_member's_sign": {"agree": 0, "disagree": 2}, "on_each_pair's_order": {"agree": 1, "disagree": 0}}, "HSE06-D3(BJ) against r²SCAN+rVV10": {"on_each_member's_sign": {"agree": 2, "disagree": 0}, "on_each_pair's_order": {"agree": 1, "disagree": 0}, "mean_difference": 0.125, "mean_absolute_difference_as_percent_of_the_mean_size": 32.1, "mean_absolute_difference_in_changes_between_members_as_percent_of_their_mean_size": 35.7}, "rev-vdW-DF2 against r²SCAN+rVV10": {"on_each_member's_sign": {"agree": 2, "disagree": 0}, "on_each_pair's_order": {"agree": 1, "disagree": 0}, "mean_difference": 0.045, "mean_absolute_difference_as_percent_of_the_mean_size": 11.5, "mean_absolute_difference_in_changes_between_members_as_percent_of_their_mean_size": 7.1}, "RPBE against r²SCAN+rVV10": {"on_each_member's_sign": {"agree": 0, "disagree": 2}, "on_each_pair's_order": {"agree": 1, "disagree": 0}, "mean_difference": 0.725, "mean_absolute_difference_as_percent_of_the_mean_size": 185.9, "mean_absolute_difference_in_changes_between_members_as_percent_of_their_mean_size": 21.4}, "ωB97M-V on a cluster against r²SCAN+rVV10": {"on_each_member's_sign": {"agree": 2, "disagree": 0}, "on_each_pair's_order": {"agree": 1, "disagree": 0}, "mean_difference": 0.095, "mean_absolute_difference_as_percent_of_the_mean_size": 24.4, "mean_absolute_difference_in_changes_between_members_as_percent_of_their_mean_size": 35.7}}}, {"quantity": "the reaction energy, in eV", "methods_and_checks": ["Plane-wave PAW DFT on slabs in VASP 6.6.1, with no zero-point terms. A learned potential proposed the structures, r²SCAN+rVV10 converged them, and any other method is a single point on those. Where 17 saddles from the same search were set against experiments, mostly for small molecules on silicon and metals, r²SCAN+rVV10's energy from the gas was off by 0.38 eV on average (70% of their mean size), and too low in 16. Against seven measured activation energies of eliminations from silanes, halodisilanes and germanes in the gas, r²SCAN+rVV10 with zero-point terms was off by 0.18 eV on average (8%), and missed our mark on the changes between like reactions (0.28 eV off, or about 100% of their mean size). On those molecules ωB97M-V (7%) and CCSD(T) (5%) met our marks. The highest step of one atom's removal didn't predict the measured activation energies of eight whole etches of Si and SiO₂, and missed our mark. Three of those, all by halogens or their atoms, had a stage for which no path to a stable product was found, and the other five were off by 0.8 eV on average (about 80%). These checks, and any counts of repeated searches, are from calculations in our DFT code, another code. The quickest 26 of 28 steps that were searched afresh in both codes had the same sort of outcome, though in one a search found only a part of the path. Their r²SCAN+rVV10 barriers and other energies differed by a mean 0.018 eV (under 2%), and by at most 0.05 eV but for two reaction energies (0.13 and 0.28 eV), whose searches probably found different products. The other 2 weren't compared. RPBE has no dispersion term, so can put a state that dispersion binds, as it does a large adsorbed molecule, far too high. The methods' agreement is therefore also counted without it. A value “on a cluster” is a hybrid's on the slab, corrected to the named method on a cluster that is cut from it, and so isn't independent of that hybrid's."], "members": [{"member": "Ge(100)-(2×1), with one Cl on each dimer atom; site 1; (*Ge)₂GeCl₂; bond to *Ge (a back bond)", "note": "Its own record lists a doubt. Its layer is crowded, and the value includes that strain or its relief. It's to the lowest product found. The path's own is -0.55 eV in r²SCAN+rVV10. ", "r²SCAN+rVV10": -0.67, "HSE06-D3(BJ)": -0.5, "rev-vdW-DF2": -0.44, "RPBE": -0.04}, {"member": "Si(100)-(2×1), with one Cl on each dimer atom; site 1; (*Si)₂SiCl₂; bond to *Si (a back bond)", "note": "Its own record lists a doubt. Its layer is crowded, and the value includes that strain or its relief. It's to the lowest product found. The path's own is -1.63 eV in r²SCAN+rVV10. ", "r²SCAN+rVV10": -1.84, "HSE06-D3(BJ)": -1.61, "rev-vdW-DF2": -1.56, "RPBE": -1.06}], "agreement": {"margin": 0.03, "all methods but RPBE": {"on_each_member's_sign": {"agree": 2, "disagree": 0}, "on_each_pair's_order": {"agree": 1, "disagree": 0}}, "all methods": {"on_each_member's_sign": {"agree": 2, "disagree": 0}, "on_each_pair's_order": {"agree": 1, "disagree": 0}}, "HSE06-D3(BJ) against r²SCAN+rVV10": {"on_each_member's_sign": {"agree": 2, "disagree": 0}, "on_each_pair's_order": {"agree": 1, "disagree": 0}, "mean_difference": 0.2, "mean_absolute_difference_as_percent_of_the_mean_size": 15.9, "mean_absolute_difference_in_changes_between_members_as_percent_of_their_mean_size": 5.1}, "rev-vdW-DF2 against r²SCAN+rVV10": {"on_each_member's_sign": {"agree": 2, "disagree": 0}, "on_each_pair's_order": {"agree": 1, "disagree": 0}, "mean_difference": 0.255, "mean_absolute_difference_as_percent_of_the_mean_size": 20.3, "mean_absolute_difference_in_changes_between_members_as_percent_of_their_mean_size": 4.3}, "RPBE against r²SCAN+rVV10": {"on_each_member's_sign": {"agree": 2, "disagree": 0}, "on_each_pair's_order": {"agree": 1, "disagree": 0}, "mean_difference": 0.705, "mean_absolute_difference_as_percent_of_the_mean_size": 56.2, "mean_absolute_difference_in_changes_between_members_as_percent_of_their_mean_size": 12.8}}}]}